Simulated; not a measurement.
{"material": "amorphous Si₅₁N₃₁C₉H₉ at 2.381 g/cm³", "family": "covalent amorphous films", "design": {"base": "Si", "second": "N", "second_percent": 31, "third": "C", "third_percent": 9, "fourth": "H", "fourth_percent": 9, "packing": 89}, "nominal_atomic_percent": {"C": 9.0, "H": 9.0, "N": 31.0, "Si": 51.0}, "method": "One cell of this glass, which learned potentials quenched from the melt and DFT then relaxed. One cell's values scatter about the glass's. Springs hindered gas molecules from forming while it was hot, and where there is Si they also hinder any O from bonding to C or H. The density is an input. So fast a quench leaves far more dangling bonds than a real film has, and the composition may really crystallise or unmix. VASP then calculated the cells in r²SCAN+rVV10 at one k-point, without spin. A cell counts as relaxed if no force is over 0.15 eV/Å. A learned potential proposes how the ions follow a strain or a field, and directions in which it slides are pinned. That can leave one cell's modulus a fifth too high. The moduli are Voigt's averages, an upper bound. Neighbours are counted within 0.4 Å of the sum of their covalent radii but not across four-membered rings, and their means are over the atoms other than hydrogen. The mean bond length averages each kind of bond's median, and leaves out bonds to hydrogen. The formation energy is from the elements' crystals and molecules, whose runs had their own cutoff and k-meshes, with no correction. The electrons' responses are plain r²SCAN's. The spectrum is of independent electrons on a finer mesh, with the empty bands raised by HSE06's shift. The index is at 633 nm, from ε∞ in a finite field, with that spectrum's dispersion. A defect's absorption can pull a cell's index below √ε∞.", "check_against_measurements": {"summary": "Against measurements on deposited films, at their measured densities, this method's mean error, and its root-mean-square error in a change, were: Young's modulus 15% high and 31% (9 cases, and 4 with no value); index 31% high and 76% (10 cases, and 7 with no value); dielectric constant κ 4% low and 23% (13 cases, and 1 with no value). Over amorphous materials of all sorts, they were 1% high and 2% for 50 bond lengths, and 1% high and 13% for 53 coordination numbers. The index did no better than predicting no change. No formation energy or thermal conductivity was compared.", "properties": {"Young's modulus": {"bar": "missed, with an error in a change of 31%, against a bar of 22% and 143% for predicting no change", "least_change_taken_as_resolved": "37%"}, "dielectric constant κ": {"bar": "missed, with an error in a change of 23%, against a bar of 15% and 40% for predicting no change", "least_change_taken_as_resolved": "27%"}, "mean bond length": {"bar": "missed, with an error in a change of 2.7% among films, against a bar of 2% and 22% for predicting no change", "least_change_taken_as_resolved": "4%"}, "mean coordination number": {"bar": "missed, with an error in a change of 13% (15% among films), against a bar of 10% and 69% for predicting no change", "least_change_taken_as_resolved": "17%"}}, "failed": {"refractive index": "an error in a change of 76%, against a bar of 3.5% and 18% for predicting no change"}}, "atoms_in_the_cell": {"C": 10, "H": 10, "N": 34, "Si": 56}, "density_g_per_cm3": 2.381, "youngs_modulus_gpa": 151.433, "mean_coordination": 3.57, "mean_bond_length_angstrom": 1.898, "formation_energy_ev_per_atom": -0.43, "pressure_gpa": -2.848, "bulk_modulus_gpa": 86.275, "shear_modulus_gpa": 62.707, "failures": [], "structure_from_the_learned_potential": {"cubic_cell_side_angstrom": 11.497, "positions_angstrom": {"C": [[8.516, 9.352, 3.998], [2.233, 0.724, 8.273], [10.688, 7.768, 5.608], [7.392, 7.472, 5.842], [0.521, 9.969, 7.117], [2.077, 0.966, 0.13], [9.691, 5.427, 1.331], [7.75, 0.984, 7.549], [0.302, 10.34, 10.121], [3.337, 10.53, 6.363]], "H": [[1.358, 7.702, 1.271], [3.775, 10.211, 9.273], [4.353, 11.066, 1.238], [5.771, 7.595, 10.528], [6.993, 11.059, 9.856], [0.884, 3.25, 4.504], [4.576, 10.611, 3.943], [2.492, 9.734, 0.061], [1.407, 7.858, 10.181], [8.131, 8.333, 1.487]], "N": [[9.239, 3.106, 2.765], [9.001, 6.138, 7.269], [0.387, 5.092, 2.694], [9.374, 3.312, 8.367], [0.635, 3.013, 9.545], [7.051, 4.201, 9.662], [2.369, 3.182, 2.347], [10.625, 7.952, 11.449], [6.347, 10.275, 5.91], [2.446, 5.396, 9.683], [7.019, 3.997, 1.161], [0.348, 10.082, 1.461], [9.355, 5.531, 4.285], [9.63, 0.248, 2.72], [5.737, 1.492, 5.33], [11.46, 5.136, 8.289], [11.384, 10.241, 4.219], [10.738, 7.756, 2.824], [0.419, 1.166, 2.674], [9.035, 9.761, 6.965], [6.847, 3.917, 4.066], [4.832, 5.04, 11.016], [0.095, 2.941, 0.749], [3.589, 2.795, 9.872], [4.579, 8.244, 5.031], [10.356, 0.593, 6.286], [9.3, 5.811, 9.909], [6.765, 3.583, 6.931], [8.997, 3.0, 5.621], [5.253, 0.353, 7.92], [9.244, 3.2, 11.136], [10.694, 7.911, 8.614], [0.215, 5.434, 11.146], [4.653, 4.794, 8.161]], "Si": [[11.354, 8.588, 10.037], [4.761, 6.701, 0.05], [0.042, 8.364, 1.415], [4.185, 5.881, 6.845], [0.877, 4.805, 9.718], [10.162, 6.284, 11.304], [1.324, 2.031, 1.512], [4.053, 2.086, 4.975], [6.491, 0.724, 9.062], [10.156, 6.258, 8.474], [6.352, 4.732, 8.128], [5.738, 6.936, 5.157], [7.308, 6.765, 7.593], [10.507, 2.153, 5.565], [2.367, 0.693, 6.181], [3.811, 7.856, 8.069], [9.143, 6.634, 5.628], [7.262, 8.737, 2.638], [5.485, 6.737, 2.566], [6.156, 3.927, 11.148], [5.964, 3.234, 5.434], [5.077, 1.992, 10.578], [1.344, 10.682, 0.118], [2.59, 5.65, 5.098], [10.375, 0.205, 9.711], [3.491, 7.478, 3.817], [4.01, 2.558, 2.626], [11.253, 11.086, 2.708], [8.585, 3.914, 4.197], [6.053, 8.359, 8.981], [11.08, 3.45, 7.836], [5.946, 4.281, 2.574], [4.742, 9.93, 5.254], [9.262, 11.426, 7.506], [10.307, 1.792, 3.201], [0.752, 11.141, 8.522], [10.308, 8.838, 4.137], [8.074, 11.117, 3.291], [0.209, 11.129, 5.697], [10.371, 6.036, 2.931], [8.754, 3.856, 1.24], [10.553, 8.842, 7.123], [6.287, 0.398, 6.525], [3.929, 0.926, 0.812], [10.776, 2.38, 10.802], [2.136, 1.881, 9.758], [3.862, 4.475, 9.649], [11.414, 4.602, 1.112], [7.777, 9.293, 5.731], [8.74, 4.137, 9.769], [2.179, 9.075, 6.719], [1.582, 4.188, 3.573], [1.136, 7.462, 5.334], [3.745, 11.114, 8.092], [2.86, 7.074, 10.032], [8.234, 2.735, 7.149]]}}, "structure_relaxed_by_dft": {"cubic_cell_side_angstrom": 11.497, "positions_angstrom": {"C": [[8.496, 9.352, 3.997], [2.22, 0.753, 8.262], [10.683, 7.772, 5.593], [7.372, 7.459, 5.84], [0.527, 9.964, 7.096], [2.072, 0.961, 0.124], [9.71, 5.414, 1.339], [7.749, 0.988, 7.571], [0.328, 10.345, 10.103], [3.331, 10.563, 6.347]], "H": [[1.377, 7.667, 1.287], [3.683, 10.193, 9.272], [4.334, 11.037, 1.208], [5.739, 7.595, 10.375], [7.138, 11.177, 9.948], [0.86, 3.218, 4.479], [4.589, 10.623, 3.926], [2.515, 9.729, 0.035], [1.45, 7.824, 10.226], [8.253, 8.015, 1.612]], "N": [[9.235, 3.099, 2.765], [8.987, 6.176, 7.281], [0.387, 5.082, 2.706], [9.37, 3.327, 8.348], [0.61, 3.02, 9.554], [7.056, 4.224, 9.674], [2.377, 3.198, 2.337], [10.638, 7.952, 11.461], [6.334, 10.269, 5.906], [2.446, 5.391, 9.687], [7.025, 4.005, 1.157], [0.381, 10.075, 1.455], [9.368, 5.505, 4.301], [9.626, 0.226, 2.647], [5.705, 1.522, 5.415], [11.459, 5.146, 8.288], [11.371, 10.247, 4.199], [10.738, 7.754, 2.826], [0.427, 1.171, 2.698], [9.034, 9.762, 6.958], [6.845, 3.922, 4.081], [4.824, 5.051, 11.018], [0.094, 2.926, 0.747], [3.583, 2.788, 9.906], [4.523, 8.252, 5.069], [10.356, 0.585, 6.262], [9.321, 5.812, 9.908], [6.774, 3.625, 6.938], [8.98, 2.971, 5.611], [5.269, 0.315, 7.964], [9.261, 3.208, 11.115], [10.705, 7.924, 8.616], [0.216, 5.433, 11.153], [4.653, 4.783, 8.18]], "Si": [[11.297, 8.619, 10.045], [4.767, 6.737, 0.048], [0.073, 8.351, 1.438], [4.172, 5.863, 6.853], [0.875, 4.821, 9.72], [10.165, 6.278, 11.317], [1.332, 2.028, 1.523], [4.068, 2.051, 4.964], [6.5, 0.728, 9.101], [10.154, 6.273, 8.467], [6.36, 4.775, 8.145], [5.693, 6.923, 5.159], [7.281, 6.812, 7.608], [10.492, 2.15, 5.55], [2.355, 0.72, 6.186], [3.783, 7.844, 8.005], [9.12, 6.642, 5.623], [7.314, 8.729, 2.544], [5.534, 6.758, 2.698], [6.15, 3.95, 11.151], [5.945, 3.267, 5.457], [5.076, 1.996, 10.588], [1.37, 10.676, 0.108], [2.594, 5.62, 5.137], [10.37, 0.184, 9.732], [3.423, 7.47, 3.849], [4.025, 2.575, 2.606], [11.256, 11.084, 2.686], [8.577, 3.912, 4.204], [6.054, 8.482, 8.938], [11.065, 3.479, 7.842], [5.944, 4.316, 2.585], [4.728, 9.936, 5.24], [9.264, 11.418, 7.493], [10.269, 1.755, 3.164], [0.76, 11.134, 8.496], [10.268, 8.842, 4.135], [8.016, 11.104, 3.206], [0.217, 11.124, 5.666], [10.372, 6.026, 2.945], [8.754, 3.859, 1.231], [10.549, 8.842, 7.103], [6.286, 0.382, 6.547], [3.927, 0.912, 0.809], [10.788, 2.378, 10.8], [2.127, 1.879, 9.771], [3.859, 4.466, 9.664], [11.422, 4.594, 1.12], [7.759, 9.284, 5.704], [8.744, 4.152, 9.758], [2.192, 9.058, 6.689], [1.587, 4.189, 3.582], [1.17, 7.478, 5.263], [3.733, 11.112, 8.099], [2.874, 7.079, 9.996], [8.211, 2.735, 7.147]]}}, "run_times": ["melt and quenches on learned NEPs in LAMMPS, and an anneal on PET-MAD-S 1.6, 6 runs (105 to 110 atoms): 3,648 to 4,514 s each on 4 vCPUs (AMD EPYC).", "r²SCAN+rVV10 relaxation in VASP, 6 runs (105 to 110 atoms): 328 to 1,316 s each on 16 vCPUs (AMD EPYC, Intel Xeon).", "r²SCAN response to a field in VASP, 3 runs (105 to 110 atoms): 1,101 to 2,171 s each on 16 vCPUs (AMD EPYC, Intel Xeon).", "r²SCAN+rVV10 force constants in VASP, 3 runs (105 to 110 atoms): 697 to 827 s each on 16 vCPUs (AMD EPYC).", "r²SCAN+rVV10 elastic constants in VASP, 6 runs (105 to 110 atoms): 545 to 1,086 s each on 16 vCPUs (AMD EPYC, Intel Xeon).", "HSE06 levels in VASP, 4 runs (105 to 110 atoms): 112 to 174 s each on 16 vCPUs (AMD EPYC, Intel Xeon).", "r²SCAN optical spectrum in VASP, 4 runs (105 to 110 atoms): 308 to 706 s each on 16 vCPUs (AMD EPYC, Intel Xeon).", "r²SCAN response to a field in VASP, with no result: 118 s on 16 vCPUs (AMD EPYC).", "r²SCAN response to a field in VASP (again, by damped steps, as the Born charges had missed their sum rule) (110 atoms): 4,499 s on 16 vCPUs (AMD EPYC)."]}